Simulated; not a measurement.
{"formula": "La2Rh4Ge3As", "space_group": "P-4m2", "property": "relaxed structure and formation energy", "method": {"name": "r²SCAN", "program": "dft", "known_error": "On alloys and other crystals with few anions or none in our tests, it missed measured formation enthalpies by 0.05 eV per atom and volumes by 1.5% on average. Its competing phases and elements may have used any of our builds. Put on one zero, their energies agreed within 0.13 meV per atom in nine of ten, but about one magnetic run in fifty ended in another state."}, "notes": ["A learned potential took the relaxation's first steps, and DFT finished it. No distortion of lower symmetry was looked for, except any that an order of spins or orbitals brings, so the crystal may be unstable against one.", "The hull is built from a list of measured and predicted phases of these elements, in the same method. Most of those were relaxed by a learned potential and then loosely by DFT, which in a few left the potential's cell as it was.", "In our tests the cohesive energies of 22 transition metals missed by 0.4 eV per atom on average, and a compound carries its elements' errors in proportion.", "The states at the Fermi level are averaged over about 0.1 eV.", "A label such as Rh1 counts that element's sites, in the structure's order.", "Our list of phases has no other structure of this formula, so none was compared."], "structure": {"cell": {"a": 4.331, "c": 9.935}, "sites": [["La", "2g", 0, 0.5, 0.2584], ["Rh", "1a", 0, 0, 0], ["Rh", "1b", 0.5, 0.5, 0], ["Rh", "2g", 0, 0.5, 0.6208], ["Ge", "1c", 0.5, 0.5, 0.5], ["Ge", "2g", 0, 0.5, 0.8723], ["As", "1d", 0, 0, 0.5]], "relaxed_in": "r²SCAN", "before_relaxation": {"source": "a calculated one from the Alexandria database", "space_group": "P-4m2", "cell": {"a": 4.324, "c": 10.138}, "sites": [["La", "2g", 0, 0.5, 0.2583], ["Rh", "1a", 0, 0, 0], ["Rh", "1b", 0.5, 0.5, 0], ["Rh", "2g", 0, 0.5, 0.6253], ["Ge", "1c", 0.5, 0.5, 0.5], ["Ge", "2g", 0, 0.5, 0.8719], ["As", "1d", 0, 0, 0.5]]}}, "values": {"formation_energy_eV_per_atom": -0.978, "energy_above_hull_meV_per_atom": 63, "cohesive_energy_eV_per_atom": 5.39, "band_gap_eV": 0.0, "states_at_fermi_level_per_eV_per_atom": 0.47, "unenhanced_sommerfeld_coefficient_mJ_per_K2_per_mol_of_atoms": 1.11, "density_g_per_cm3": 8.75, "volume_Å3_per_atom": 18.64, "magnetic_order": "none", "dimensions_of_bonding": 3, "is_polar": false, "nearest_neighbours_Å": {"Rh–As": 2.48, "Rh–Ge": 2.48, "La–Ge": 3.23}, "neighbours": {"La": "6 Ge (2 at 3.23 and 4 at 3.33 Å), 2 As at 3.23 Å and 8 Rh (4 at 3.29 and 4 at 3.36 Å) [1 more Ge at 3.84 Å]", "Rh1 and Rh2": "4 Ge at 2.51 Å, 4 Rh at 3.06 Å and 4 La at 3.36 Å", "Rh3": "3 Ge (2 at 2.48 and 1 at 2.50 Å), 2 As at 2.48 Å and 4 La at 3.29 Å", "Ge1": "4 Rh at 2.48 Å and 4 La at 3.23 Å", "Ge2": "5 Rh (1 at 2.50 and 4 at 2.51 Å) and 4 La at 3.33 Å [1 more La at 3.84 Å]", "As": "4 Rh at 2.48 Å and 4 La at 3.23 Å"}, "shortest_distances_of_other_pairs_Å": {"Ge–Ge": 3.98}, "lowest_mixture_of_other_formulas": [{"formula": "LaRh6Ge4", "space_group": "P-6m2", "share_of_atoms": 0.55, "formation_energy_eV_per_atom": -0.785, "structure_is_from": "the Materials Project"}, {"formula": "LaRh2Ge2", "space_group": "I4/mmm", "share_of_atoms": 0.25, "formation_energy_eV_per_atom": -0.967, "structure_is_from": "the Materials Project"}, {"formula": "LaAs", "space_group": "Fm-3m", "share_of_atoms": 0.2, "formation_energy_eV_per_atom": -1.838, "structure_is_from": "the Materials Project"}], "energy_above_that_mixture_meV_per_atom": 63}, "notes_on_the_results": {"notes": ["The formation energy is relative to double hcp La, fcc Rh, diamond Ge and black As (not its usual form).", "No lower state came from starting with parallel spins."]}, "run_times": {"relaxation_and_ground_state": ["The learned potential PET-MAD, first guess at the structure, which DFT may not use (10 atoms): 11 s on 4 vCPUs (AMD EPYC).", "r²SCAN single point, 5 runs (10 atoms): from 12 s (192 k-points, light settings) to 29 s (486 k-points) on 4 vCPUs (AMD EPYC), summing to 1.7 min.", "r²SCAN relaxation (10 atoms, 196 k-points, 5 steps): 28 s on 4 vCPUs (AMD EPYC).", "r²SCAN single point with band energies (10 atoms, 256 k-points, bands at 126 k-points): 14 s on 16 vCPUs (AMD EPYC).", "Together these used 13 vCPU-minutes."]}}